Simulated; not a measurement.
{"material": "amorphous SiO₂/largely crystalline HfO₂ with an oxide layer of 75% Li and 25% Ba", "family": "dipole layers between amorphous silica and largely crystalline hafnia", "design": {"dopant": "Li", "codopant": "Ba", "share": 25}, "added_cations_1e14_per_cm2": {"Ba": 1.81, "Li": 5.44}, "method": "Learned potentials made this structure. NEP89 quenched the two films, and PET-MAD relaxed them, and then, with every mass set to 25 u, melted the middle of the stack at 5000 K, held it at 3200 K for 4.5 ps, cooled it to 1400 K in 9 ps and then to 100 K, and relaxed it. r²SCAN at 500 eV (PAW, Γ point, dipole correction) then relaxed it for up to 12 steps, towards 0.12 eV/Å. Atoms tagged 0 stayed where the potentials put them, and those tagged 2 moved as one body. The undoped stacks' and crystalline oxides' values were calculated beforehand in the DFT code, with the same PAW files. A threshold shift is the vacuum step of a blank, which is the same stack with a layer of HfO₂, less this stack's.", "check_against_measurements": "This method missed its check: for six elements, differences between mean shifts were 0.32 V off, where 0.25 was allowed and predicting no change gives 0.44. That supports a large change's direction, and not its size. The other quantities are unchecked. No measured shift was compared for Ba. No measured shift was compared for Li.", "limits": "There is no silicon channel, gate metal or fixed charge, and the layer was put at the interface by hand. The potentials have no explicit long-range electrostatics. PET-MAD's energies favour large dipoles more than r²SCAN's do, so it probably exaggerates differences between layers. The slab's free faces can set its gap. The melt's height is fixed by an assumed volume for each oxide, which the added thickness mostly repeats.", "note": "This is one small glass. Its step scatters from glass to glass by 0.6 to 1.2 V, depending on the layer, so only the mean of many is a prediction. A state's shares are as the DFT code divides it among the atoms, and another division would give other shares.", "zero_of_the_shifts": "The blank only adds HfO₂ to HfO₂, which should shift nothing, yet its vacuum step lies 0.26 ± 0.05 V from that of the stack with no layer, for an unknown cause. So the zero of these shifts is unsure by about that much, and those from the blank were mostly more negative than the measured ones.", "threshold_shift_of_all_cells_V": {"mean": -1.077, "standard_error": 0.077, "cells": 126, "mean_from_the_stack_with_no_layer": -0.805}, "r2SCAN": {"vacuum_step_hafnia_less_silica_eV": -1.778, "slab_gap_eV": 2.831, "highest_filled_state_shares": {"O": 0.95, "Si": 0.04, "Hf": 0.0, "Li": 0.0, "Ba": 0.0}, "lowest_empty_state_shares": {"O": 0.4, "Si": 0.0, "Hf": 0.59, "Li": 0.0, "Ba": 0.0}, "threshold_shift_V": 0.676, "largest_force_left_eV_per_angstrom": 0.113, "dopants": {"Ba": {"effective_coordination_number": 5.14, "oxygen_bond_angstrom": 2.693, "share_of_its_oxygens_on_Si": 0.92, "share_of_its_oxygens_on_Hf": 0.15}, "Li": {"effective_coordination_number": 3.12, "oxygen_bond_angstrom": 1.955, "share_of_its_oxygens_on_Si": 0.42, "share_of_its_oxygens_on_Hf": 0.63}}, "Si_O_Si_bridges": 43, "oxygens_on_one_Si": 11, "O_O_bonds": 0}, "structure_from_the_learned_potentials": {"cell_angstrom": [10.5, 10.5, 28.0], "elements": "O Si O Si O O Si Si O Si O Si O O O O Si O O O O Si Si O O O Si O O O O O Si O O O O Si O O O O Si O O Si Si Si O O O Si O O Si O O O O O O Si Si O O O O O Si Si Si Si O O O O O Hf O Hf O Hf O O O O Hf O O O Hf O O O Hf Hf O O O O O Hf O O O Hf O O O O O Hf Hf Hf Hf Hf Hf O O Hf O O O O Hf Hf O Hf O O Hf O Hf O O O O Hf Hf Hf O O O O O O O Li Li O Li Ba Li Li O Li Ba", "tags": "1100011110000011101010000110011010101000100101000000110010011111111111001212111211112212122112111112212212221221121221222122121222221111221212111111111111111", "positions_angstrom": [[5.096, 1.184, 11.377], [9.397, 0.893, 11.373], [5.775, 4.204, 5.608], [0.482, 7.724, 6.251], [7.397, 4.171, 7.618], [2.322, 2.306, 11.989], [6.46, 0.377, 11.199], [3.582, 7.465, 15.678], [7.054, 4.38, 12.626], [7.151, 4.893, 6.171], [1.87, 5.605, 8.486], [2.647, 4.184, 8.497], [4.549, 8.046, 6.509], [10.038, 4.964, 7.482], [6.874, 2.817, 9.662], [5.476, 6.93, 12.015], [5.793, 8.22, 11.089], [0.224, 9.252, 5.707], [7.196, 7.977, 10.169], [6.677, 8.81, 7.622], [9.988, 9.884, 11.603], [1.114, 0.074, 6.159], [10.056, 5.0, 5.851], [2.691, 8.866, 8.412], [0.391, 0.531, 7.527], [3.036, 3.641, 9.984], [2.872, 3.828, 11.594], [0.072, 7.45, 7.826], [1.223, 1.496, 5.378], [10.358, 6.008, 10.069], [10.214, 1.888, 12.38], [8.544, 4.627, 5.347], [2.846, 8.396, 9.959], [0.797, 4.043, 5.371], [1.513, 0.048, 13.074], [3.434, 2.932, 5.662], [6.834, 10.391, 9.683], [5.918, 7.465, 7.14], [4.088, 4.281, 7.761], [10.306, 6.548, 5.369], [4.689, 7.732, 14.511], [8.363, 1.619, 7.712], [0.286, 5.98, 8.507], [10.07, 5.747, 12.451], [2.669, 10.062, 6.212], [5.648, 4.005, 13.327], [9.507, 0.617, 8.335], [7.537, 9.067, 8.967], [5.611, 6.534, 8.432], [2.092, 7.518, 6.199], [8.942, 9.605, 8.44], [4.738, 3.371, 6.565], [7.848, 0.996, 11.813], [9.762, 1.228, 9.832], [7.131, 2.637, 8.102], [1.788, 3.089, 7.624], [1.917, 5.058, 11.94], [5.706, 2.26, 7.335], [6.842, 6.506, 6.203], [5.126, 5.33, 14.137], [4.437, 8.552, 10.282], [1.181, 1.694, 13.035], [5.719, 6.767, 13.65], [6.177, 9.469, 12.045], [4.421, 3.819, 12.171], [2.128, 7.079, 10.49], [7.28, 6.886, 13.853], [2.12, 9.64, 10.812], [0.985, 9.391, 12.001], [0.852, 6.342, 11.497], [1.808, 2.898, 5.987], [3.081, 8.616, 6.847], [0.8, 0.67, 16.748], [2.087, 9.111, 22.649], [9.093, 0.771, 18.782], [5.587, 9.109, 22.645], [7.3, 8.572, 17.077], [0.199, 7.164, 18.571], [0.187, 8.591, 17.095], [3.838, 2.711, 22.211], [2.122, 2.838, 18.765], [3.823, 1.755, 18.468], [9.359, 6.236, 15.363], [3.551, 6.069, 16.588], [3.84, 4.181, 20.82], [7.34, 4.18, 20.829], [5.736, 4.292, 17.354], [2.096, 6.668, 22.594], [5.573, 8.107, 18.906], [0.337, 4.184, 20.833], [7.337, 2.707, 22.216], [8.858, 3.745, 14.991], [5.596, 0.326, 19.017], [9.087, 6.667, 22.601], [3.86, 7.025, 18.601], [0.47, 1.602, 18.454], [2.129, 8.092, 18.658], [9.027, 8.161, 18.994], [2.32, 5.508, 19.002], [2.091, 3.86, 22.641], [7.341, 1.455, 20.63], [5.693, 9.62, 17.412], [3.846, 6.709, 20.635], [0.33, 1.458, 20.635], [7.583, 3.28, 17.317], [5.59, 5.298, 21.117], [0.335, 9.429, 20.836], [7.34, 6.707, 20.639], [3.838, 0.423, 16.932], [3.836, 9.429, 20.829], [9.085, 3.858, 22.649], [9.139, 4.817, 16.752], [2.024, 4.379, 17.423], [3.839, 7.96, 22.222], [1.938, 9.537, 17.152], [0.337, 7.963, 22.229], [9.087, 5.299, 21.125], [2.076, 0.278, 18.953], [5.589, 1.415, 22.581], [7.338, 7.959, 22.225], [3.836, 1.454, 20.63], [6.777, 0.735, 16.747], [7.34, 9.427, 20.831], [5.589, 6.665, 22.595], [8.662, 5.374, 13.73], [0.336, 2.711, 22.219], [5.558, 2.834, 18.754], [5.588, 0.043, 21.112], [0.34, 6.71, 20.644], [9.085, 9.11, 22.653], [2.086, 0.046, 21.118], [5.585, 3.857, 22.642], [7.395, 7.11, 18.499], [0.599, 5.811, 17.052], [7.159, 5.732, 16.953], [9.099, 5.608, 18.817], [2.086, 1.419, 22.586], [9.086, 0.047, 21.119], [7.25, 1.641, 18.447], [2.09, 5.3, 21.119], [3.844, 3.411, 16.965], [9.084, 1.416, 22.592], [1.512, 2.3, 14.447], [5.403, 5.514, 18.888], [0.15, 3.3, 17.258], [4.08, 8.427, 16.929], [5.77, 2.841, 14.423], [7.432, 2.471, 15.326], [0.368, 7.338, 15.573], [2.177, 8.183, 15.402], [0.116, 2.265, 15.606], [4.003, 1.127, 14.421], [5.274, 2.782, 10.514], [3.317, 0.756, 10.934], [0.871, 7.837, 12.402], [9.018, 9.422, 17.538], [7.273, 5.332, 10.002]]}, "structure_after_r2SCAN": {"cell_angstrom": [10.5, 10.5, 28.0], "elements": "O Si O Si O O Si Si O Si O Si O O O O Si O O O O Si Si O O O Si O O O O O Si O O O O Si O O O O Si O O Si Si Si O O O Si O O Si O O O O O O Si Si O O O O O Si Si Si Si O O O O O Hf O Hf O Hf O O O O Hf O O O Hf O O O Hf Hf O O O O O Hf O O O Hf O O O O O Hf Hf Hf Hf Hf Hf O O Hf O O O O Hf Hf O Hf O O Hf O Hf O O O O Hf Hf Hf O O O O O O O Li Li O Li Ba Li Li O Li Ba", "tags": "1100011110000011101010000110011010101000100101000000110010011111111111001212111211112212122112111112212212221221121221222122121222221111221212111111111111111", "positions_angstrom": [[5.086, 1.204, 11.328], [9.392, 0.905, 11.363], [5.775, 4.204, 5.608], [0.482, 7.724, 6.251], [7.397, 4.171, 7.618], [2.321, 2.32, 11.924], [6.452, 0.394, 11.167], [3.627, 7.594, 15.588], [7.078, 4.446, 12.563], [7.151, 4.893, 6.171], [1.87, 5.605, 8.486], [2.647, 4.184, 8.497], [4.549, 8.046, 6.509], [10.038, 4.964, 7.482], [6.872, 2.808, 9.659], [5.481, 6.93, 11.964], [5.795, 8.231, 11.057], [0.224, 9.252, 5.707], [7.212, 7.983, 10.166], [6.677, 8.81, 7.622], [9.983, 9.899, 11.597], [1.114, 0.074, 6.159], [10.056, 5.0, 5.851], [2.691, 8.866, 8.412], [0.391, 0.531, 7.527], [3.07, 3.662, 9.975], [2.888, 3.849, 11.583], [0.072, 7.45, 7.826], [1.223, 1.496, 5.378], [10.365, 6.026, 10.061], [10.212, 1.908, 12.359], [8.544, 4.627, 5.347], [2.849, 8.411, 9.954], [0.797, 4.043, 5.371], [1.512, 0.083, 13.051], [3.434, 2.932, 5.662], [6.827, 10.393, 9.66], [5.918, 7.465, 7.14], [4.088, 4.281, 7.761], [10.306, 6.548, 5.369], [4.727, 7.797, 14.411], [8.363, 1.619, 7.712], [0.286, 5.98, 8.507], [10.09, 5.77, 12.416], [2.669, 10.062, 6.212], [5.69, 4.045, 13.283], [9.507, 0.617, 8.335], [7.537, 9.067, 8.967], [5.611, 6.534, 8.432], [2.092, 7.518, 6.199], [8.942, 9.605, 8.44], [4.738, 3.371, 6.565], [7.841, 1.006, 11.79], [9.769, 1.241, 9.825], [7.131, 2.637, 8.102], [1.788, 3.089, 7.624], [1.939, 5.08, 11.932], [5.706, 2.26, 7.335], [6.842, 6.506, 6.203], [5.192, 5.366, 14.12], [4.436, 8.581, 10.27], [1.193, 1.729, 12.992], [5.752, 6.805, 13.588], [6.169, 9.486, 12.012], [4.428, 3.83, 12.178], [2.142, 7.09, 10.483], [7.309, 6.967, 13.786], [2.111, 9.654, 10.796], [0.983, 9.414, 11.99], [0.874, 6.366, 11.481], [1.808, 2.898, 5.987], [3.081, 8.616, 6.847], [0.866, 0.801, 16.666], [2.175, 9.269, 22.552], [9.179, 0.894, 18.707], [5.675, 9.267, 22.548], [7.375, 8.708, 16.98], [0.292, 7.295, 18.472], [0.27, 8.723, 16.998], [3.926, 2.87, 22.114], [2.203, 2.981, 18.674], [3.905, 1.903, 18.365], [9.423, 6.333, 15.283], [3.581, 6.208, 16.503], [3.928, 4.339, 20.724], [7.427, 4.338, 20.733], [5.835, 4.408, 17.291], [2.184, 6.826, 22.497], [5.647, 8.267, 18.808], [0.425, 4.342, 20.736], [7.425, 2.865, 22.119], [8.881, 3.837, 14.941], [5.688, 0.463, 18.916], [9.175, 6.825, 22.504], [3.942, 7.17, 18.505], [0.55, 1.74, 18.359], [2.218, 8.245, 18.568], [9.109, 8.28, 18.887], [2.398, 5.656, 18.912], [2.179, 4.018, 22.544], [7.429, 1.613, 20.533], [5.773, 9.758, 17.31], [3.934, 6.868, 20.538], [0.418, 1.616, 20.538], [7.689, 3.415, 17.278], [5.678, 5.457, 21.021], [0.423, 9.588, 20.739], [7.428, 6.866, 20.542], [3.914, 0.562, 16.828], [3.924, 9.588, 20.732], [9.173, 4.017, 22.552], [9.218, 4.932, 16.682], [2.107, 4.514, 17.339], [3.927, 8.119, 22.125], [2.011, 9.674, 17.061], [0.425, 8.121, 22.132], [9.175, 5.458, 21.028], [2.161, 0.43, 18.858], [5.676, 1.574, 22.484], [7.425, 8.118, 22.128], [3.924, 1.613, 20.533], [6.869, 0.879, 16.655], [7.427, 9.585, 20.734], [5.677, 6.824, 22.498], [8.684, 5.452, 13.69], [0.424, 2.87, 22.122], [5.648, 2.965, 18.685], [5.676, 0.201, 21.015], [0.427, 6.868, 20.547], [9.173, 9.269, 22.556], [2.174, 0.205, 21.021], [5.673, 4.016, 22.545], [7.467, 7.251, 18.403], [0.684, 5.943, 16.964], [7.239, 5.856, 16.875], [9.186, 5.737, 18.737], [2.174, 1.578, 22.489], [9.174, 0.205, 21.022], [7.339, 1.763, 18.36], [2.178, 5.458, 21.022], [3.941, 3.556, 16.902], [9.171, 1.575, 22.495], [1.557, 2.379, 14.374], [5.493, 5.668, 18.798], [0.22, 3.429, 17.182], [4.164, 8.555, 16.818], [5.837, 2.872, 14.361], [7.495, 2.5, 15.271], [0.42, 7.478, 15.467], [2.245, 8.346, 15.304], [0.157, 2.373, 15.536], [4.064, 1.171, 14.277], [5.214, 2.795, 10.413], [3.308, 0.773, 10.853], [0.888, 7.861, 12.392], [9.096, 9.53, 17.417], [7.355, 5.336, 10.003]]}, "run_times": ["melt and quench of 2 cells with the learned potential PET-MAD, 64 runs (157 atoms): 1,957 to 4,808 s each on 4 vCPUs (AMD EPYC, Intel Xeon).", "r²SCAN relaxation, 126 runs (157 atoms): 85 to 944 s each on 16 vCPUs (AMD EPYC, Intel Xeon).", "HSE06 single point, 4 runs (157 atoms): 383 to 562 s each on 16 vCPUs (AMD EPYC)."]}